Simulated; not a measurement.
{"formula": "NaCeTeS", "space_group": "R3m", "property": "orbital make-up of the electronic states", "method": {"name": "r²SCAN+rVV10, with Löwdin's projections of the states", "program": "our DFT code", "known_error": "In our tests on 61 crystals, our DFT code and VASP agreed within 0.05 eV on a centre and 1 point on a share nine times in ten, but another choice of orbitals often changes a share by 10 to 60% of itself, and typically moves a centre by 0.1 eV, or by 0.3 for an early metal's d and 0.7 for a metal's p."}, "notes": ["Our DFT code projects the states on free atoms' orbitals, made orthogonal by Löwdin's method, and our own script averages over energy, so counts and shares are approximate.", "A shell's centre is the mean energy of the middle 80% of its filled states, over all its element's atoms, and its marks are the means around their 10% and 90% points. Its count includes its share of the bonds, so a formally empty shell has one too.", "Energies are from the valence-band top, and states are counted down to −12 eV, or −17 for Ce 5d, Te 5s, Te 5p and S 3p. A shell may have gaps between its marks, so its centre is a mean and needn't be a level. Weight in a distant band can pull a mark far out, and the centre too.", "The shares of the highest filled and the lowest empty state are means over any states that are degenerate with them. Those within 0.3 eV can differ, since a flatter band nearby can outweigh that state.", "The rest of the states lies in shells that aren't named, such as most elements' outer s, or in no orbital, as between the atoms. Most metals' empty p shells aren't projected on, so their neighbours' counts and shares take in part of that weight.", "The d shell of Ce is wide enough to take in part of the neighbours' states, so its weight in the filled states can be too high.", "These states are calculated without spin–orbit coupling, which would split Ce 4f and Te 5p.", "The remaining notes are on the crystal's structure and ground state.", "r²SCAN leaves the 4f electron of trivalent Ce at the Fermi level, which can make an insulator a metal. A partly filled 4f shell has several states in r²SCAN, and a calculation can end in one that is up to 0.1 eV per atom above the lowest.", "r²SCAN+rVV10 can choose the wrong magnetic order, or give one to a crystal that really has none."], "caution": "The crystal's structure or ground state is in some doubt; see the notes after the results.", "structure": {"cell": {"a": 4.353, "c": 20.991}, "sites": [["Na", "3a", 0, 0, 0], ["Ce", "3a", 0, 0, 0.4835], ["Te", "3a", 0, 0, 0.2427], ["S", "3a", 0, 0, 0.75]], "relaxed_in": "r²SCAN+rVV10", "starting_structure": "a calculated one from the Open Quantum Materials Database"}, "values": {"filled_shells": {"Ce 5d": {"electrons_per_atom": 1.8, "centre_eV": null, "lower_mark_eV": null, "upper_mark_eV": -1.7}, "Ce 4f": {"electrons_per_atom": 1.2, "centre_eV": -0.22, "lower_mark_eV": -2.0, "upper_mark_eV": 0.0}, "Te 5s": {"electrons_per_atom": 1.7, "centre_eV": -10.62, "lower_mark_eV": -10.8, "upper_mark_eV": -10.3}, "Te 5p": {"electrons_per_atom": 4.7, "centre_eV": -2.15, "lower_mark_eV": -3.4, "upper_mark_eV": -1.4}, "S 3p": {"electrons_per_atom": 4.8, "centre_eV": -3.2, "lower_mark_eV": -3.9, "upper_mark_eV": -2.1}}, "shares_within_0.3_eV_of_the_valence_band_top_percent": {"Ce 4f": 99}, "shares_within_0.3_eV_of_the_conduction_band_bottom_percent": {"Ce 4f": 87, "Ce 5d": 9, "Te 5p": 1, "S 3p": 1, "the rest": 2}, "shares_of_the_highest_filled_state_percent": {"Ce 4f": 99}, "shares_of_the_lowest_empty_state_percent": {"Ce 4f": 91, "Ce 5d": 7, "the rest": 2}}, "ground_state": {"method": "r²SCAN+rVV10", "program": "our DFT code", "energy_above_hull_meV_per_atom": 29, "magnetic_order": "antiferromagnetic", "kind_of_order_is_decided_in_this_method": false}, "notes_on_the_results": {"notes": ["Part of Ce 5d lies far down, among the s bands, which pull its lower mark down to −10.7 eV, and can pull its centre too, which comes out at −3.64 eV, so neither is given as a value.", "The remaining notes are on the crystal's structure and ground state.", "The magnetic order is undecided, since the lowest states are too close to rank with confidence.", "The gap depends on the order: in r²SCAN+rVV10 and on the same k-points, another state, with a net moment of 1.0 μB per formula unit, has a gap that is 0.09 eV narrower.", "Beside the open 4f shell of trivalent Ce, the gap in r²SCAN+rVV10 usually opens at the 4f levels, and one of this size was typically a third of HSE06's in our tests."]}, "run_times": {"this_property": ["Our DFT code, r²SCAN+rVV10 single point with density of states (8 atoms, 196 k-points, 1,352-point k-mesh for the density of states, spin-polarised): 1.8 min on 16 vCPUs (Intel Xeon)."]}}